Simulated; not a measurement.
{"material": "amorphous SiO₂/largely crystalline HfO₂ with an oxide layer of 50% Nb and 50% Y", "family": "dipole layers between amorphous silica and largely crystalline hafnia", "design": {"dopant": "Nb", "codopant": "Y", "share": 50}, "added_cations_1e14_per_cm2": {"Nb": 3.63, "Y": 3.63}, "method": "Learned potentials made this structure. NEP89 quenched the two films, and PET-MAD relaxed them, and then, with every mass set to 25 u, melted the middle of the stack at 5000 K, held it at 3200 K for 4.5 ps, cooled it to 1400 K in 9 ps and then to 100 K, and relaxed it. r²SCAN at 500 eV (PAW, Γ point, dipole correction) then relaxed it for up to 12 steps, towards 0.12 eV/Å. Atoms tagged 0 stayed where the potentials put them, and those tagged 2 moved as one body. The undoped stacks' and crystalline oxides' values were calculated beforehand in the DFT code, with the same PAW files. A threshold shift is the vacuum step of a blank, which is the same stack with a layer of HfO₂, less this stack's.", "check_against_measurements": "This method missed its check: for six elements, differences between mean shifts were 0.32 V off, where 0.25 was allowed and predicting no change gives 0.44. That supports a large change's direction, and not its size. The other quantities are unchecked. No measured shift was compared for Nb. Measured with Y alone, in other stacks: −0.14 V for 0.1 nm of its oxide, and −0.22 V for 0.7 nm (Zheng et al., IEEE Transactions on Electron Devices, 2022).", "limits": "There is no silicon channel, gate metal or fixed charge, and the layer was put at the interface by hand. The potentials have no explicit long-range electrostatics. PET-MAD's energies favour large dipoles more than r²SCAN's do, so it probably exaggerates differences between layers. The slab's free faces can set its gap. The melt's height is fixed by an assumed volume for each oxide, which the added thickness mostly repeats.", "note": "This is one small glass. Its step scatters from glass to glass by 0.6 to 1.2 V, depending on the layer, so only the mean of many is a prediction. A state's shares are as the DFT code divides it among the atoms, and another division would give other shares.", "zero_of_the_shifts": "The blank only adds HfO₂ to HfO₂, which should shift nothing, yet its vacuum step lies 0.26 ± 0.05 V from that of the stack with no layer, for an unknown cause. So the zero of these shifts is unsure by about that much, and those from the blank were mostly more negative than the measured ones. This layer's mean shift is negative from the blank and positive from the stack with no layer, so the calculation doesn't show which way it moves a threshold.", "threshold_shift_of_all_cells_V": {"mean": -0.158, "standard_error": 0.061, "cells": 126, "mean_from_the_stack_with_no_layer": 0.104}, "r2SCAN": {"vacuum_step_hafnia_less_silica_eV": -0.79, "slab_gap_eV": 3.082, "highest_filled_state_shares": {"Si": 0.0, "O": 0.95, "Hf": 0.05, "Y": 0.0, "Nb": 0.0}, "lowest_empty_state_shares": {"Si": 0.0, "O": 0.32, "Hf": 0.05, "Y": 0.0, "Nb": 0.63}, "threshold_shift_V": -0.458, "largest_force_left_eV_per_angstrom": 0.059, "dopants": {"Nb": {"effective_coordination_number": 4.34, "oxygen_bond_angstrom": 1.907, "share_of_its_oxygens_on_Si": 0.3, "share_of_its_oxygens_on_Hf": 0.6}, "Y": {"effective_coordination_number": 5.54, "oxygen_bond_angstrom": 2.278, "share_of_its_oxygens_on_Si": 0.47, "share_of_its_oxygens_on_Hf": 0.42}}, "Si_O_Si_bridges": 42, "oxygens_on_one_Si": 12, "O_O_bonds": 0}, "structure_from_the_learned_potentials": {"cell_angstrom": [10.5, 10.5, 30.0], "elements": "Si O O O O O O Si O Si O O Si O Si Si O O O O O O O Si O Si Si Si O Si O O Si O Si O O O Si Si O O O O O O Si Si O O O O O O Si Si O O O O O Si Si O O O O Si O Si O Si Hf O O Hf O O Hf Hf Hf O O Hf O O Hf O O O O O O Hf Hf O O Hf O O O O O O O O Hf O O Hf O O Hf Hf O O Hf O O O O O O Hf O Hf O O O Hf O O O Hf Hf Hf Hf O O O O O Hf Hf O Y Nb O O Nb O O O O O Nb O O Y O O O Nb O Y O Y O", "tags": "111010101010111010011001010101100011111010010110000111001101001101000001211112221112221121212212111211121112221221221211222121111212212121212222111111111111111111111111", "positions_angstrom": [[5.315, 6.016, 14.013], [4.482, 8.061, 10.569], [10.209, 6.989, 14.734], [4.388, 4.452, 6.376], [2.252, 7.234, 11.66], [7.135, 4.186, 6.309], [0.738, 0.784, 12.009], [8.097, 5.47, 6.685], [4.968, 3.203, 11.724], [2.338, 1.19, 6.121], [6.261, 1.432, 10.109], [5.652, 2.505, 7.754], [5.945, 7.89, 9.873], [6.896, 6.58, 10.25], [8.308, 3.44, 11.804], [0.326, 8.301, 8.746], [9.26, 8.04, 17.041], [5.387, 7.601, 8.354], [7.51, 8.94, 7.287], [5.135, 0.716, 12.45], [1.449, 5.505, 13.353], [2.685, 3.723, 8.089], [7.8, 0.941, 7.878], [10.398, 1.39, 10.803], [9.202, 10.196, 5.732], [5.891, 1.865, 11.611], [0.176, 9.542, 6.063], [1.219, 6.403, 14.685], [9.549, 5.746, 5.984], [3.352, 3.252, 11.42], [9.694, 2.726, 11.493], [5.148, 8.707, 6.092], [6.307, 1.23, 8.525], [0.181, 9.492, 7.678], [2.885, 8.435, 10.783], [4.032, 5.807, 13.067], [9.539, 8.255, 9.687], [4.501, 9.212, 14.002], [7.305, 5.247, 9.404], [5.132, 10.328, 6.348], [8.371, 4.503, 13.024], [1.743, 5.409, 6.148], [5.978, 4.854, 8.59], [2.803, 4.744, 11.045], [0.517, 6.892, 7.956], [3.274, 2.261, 10.113], [2.641, 5.809, 12.261], [0.481, 6.482, 6.382], [0.49, 7.967, 5.596], [2.345, 2.781, 5.663], [3.814, 0.568, 5.803], [9.226, 0.265, 10.424], [1.78, 8.606, 9.578], [7.268, 2.297, 12.367], [2.765, 4.144, 6.518], [6.256, 7.944, 7.023], [7.737, 4.14, 10.479], [7.021, 9.108, 10.149], [8.501, 5.274, 8.26], [2.665, 2.952, 12.841], [6.557, 0.323, 5.686], [7.849, 10.387, 6.616], [3.856, 10.341, 12.988], [3.03, 9.739, 11.741], [1.267, 0.123, 5.491], [0.796, 2.1, 9.62], [5.297, 0.058, 7.974], [2.272, 2.344, 8.834], [1.971, 1.234, 7.704], [5.749, 4.013, 7.2], [7.004, 6.656, 6.405], [8.627, 9.23, 10.66], [10.009, 2.203, 24.074], [8.191, 5.636, 18.207], [7.313, 3.916, 20.602], [0.861, 2.381, 20.387], [9.58, 9.204, 19.883], [3.611, 3.951, 24.5], [2.169, 7.45, 22.978], [4.76, 5.7, 24.066], [5.776, 2.326, 20.404], [6.46, 6.893, 13.378], [10.139, 4.17, 20.137], [10.008, 5.702, 24.082], [6.009, 5.701, 22.482], [6.051, 0.45, 24.448], [8.582, 3.629, 18.945], [2.041, 3.911, 20.899], [8.86, 7.453, 24.509], [9.349, 2.617, 14.697], [8.863, 0.459, 24.508], [0.898, 10.138, 18.225], [8.861, 3.95, 24.504], [4.758, 9.197, 24.072], [8.442, 7.523, 19.203], [0.759, 9.195, 22.497], [6.398, 2.078, 15.113], [5.701, 5.736, 20.45], [10.367, 6.721, 18.992], [0.802, 3.953, 24.447], [1.798, 7.454, 20.824], [4.547, 7.296, 20.63], [7.541, 3.464, 16.859], [3.287, 9.199, 22.685], [7.473, 7.002, 20.791], [5.84, 6.645, 18.577], [9.669, 6.041, 16.691], [8.538, 2.203, 22.685], [0.803, 0.452, 24.447], [7.424, 7.452, 22.975], [7.123, 2.06, 18.823], [3.611, 7.45, 24.499], [10.01, 9.201, 24.084], [1.09, 5.64, 20.213], [8.538, 9.204, 22.698], [3.283, 5.7, 22.683], [3.013, 0.473, 17.923], [0.766, 2.201, 22.491], [4.767, 4.003, 20.229], [7.096, 0.654, 20.922], [0.757, 5.705, 22.495], [3.29, 2.199, 22.69], [6.052, 3.957, 24.447], [5.078, 8.49, 19.16], [3.612, 0.448, 24.503], [1.179, 9.226, 20.162], [4.884, 8.748, 17.148], [4.712, 1.265, 18.956], [2.156, 3.048, 15.671], [7.426, 0.453, 22.98], [1.115, 5.539, 16.08], [8.536, 5.703, 22.694], [6.051, 7.447, 24.443], [8.258, 0.244, 19.419], [7.422, 3.953, 22.975], [5.844, 2.077, 17.158], [4.758, 2.2, 24.079], [8.185, 5.466, 15.468], [6.012, 2.207, 22.496], [2.15, 5.066, 18.512], [0.802, 7.452, 24.457], [6.012, 9.196, 22.49], [2.173, 3.95, 22.974], [2.175, 0.449, 22.976], [8.678, 0.292, 17.353], [8.524, 6.786, 13.229], [1.555, 3.816, 17.282], [4.863, 6.69, 15.464], [1.719, 0.544, 20.799], [3.815, 8.531, 15.615], [5.798, 4.518, 14.514], [9.593, 1.808, 19.566], [4.21, 1.145, 16.421], [1.848, 2.229, 18.425], [3.189, 9.392, 19.223], [10.122, 9.808, 16.832], [7.049, 9.111, 18.994], [0.105, 0.009, 15.267], [0.942, 1.677, 13.868], [4.844, 3.708, 17.008], [2.985, 0.753, 13.973], [8.75, 8.587, 12.116], [7.774, 3.435, 14.865], [2.374, 7.484, 14.861], [6.18, 5.427, 16.81], [2.56, 9.62, 16.401], [4.121, 2.653, 14.643], [10.174, 3.985, 17.428]]}, "structure_after_r2SCAN": {"cell_angstrom": [10.5, 10.5, 30.0], "elements": "Si O O O O O O Si O Si O O Si O Si Si O O O O O O O Si O Si Si Si O Si O O Si O Si O O O Si Si O O O O O O Si Si O O O O O O Si Si O O O O O Si Si O O O O Si O Si O Si Hf O O Hf O O Hf Hf Hf O O Hf O O Hf O O O O O O Hf Hf O O Hf O O O O O O O O Hf O O Hf O O Hf Hf O O Hf O O O O O O Hf O Hf O O O Hf O O O Hf Hf Hf Hf O O O O O Hf Hf O Y Nb O O Nb O O O O O Nb O O Y O O O Nb O Y O Y O", "tags": "111010101010111010011001010101100011111010010110000111001101001101000001211112221112221121212212111211121112221221221211222121111212212121212222111111111111111111111111", "positions_angstrom": [[5.305, 5.924, 13.901], [4.489, 7.996, 10.567], [10.209, 6.967, 14.661], [4.388, 4.452, 6.376], [2.258, 7.203, 11.621], [7.135, 4.186, 6.309], [0.764, 0.72, 11.918], [8.097, 5.47, 6.685], [4.984, 3.216, 11.655], [2.338, 1.19, 6.121], [6.282, 1.408, 10.11], [5.652, 2.505, 7.754], [5.952, 7.864, 9.874], [6.917, 6.562, 10.241], [8.338, 3.43, 11.765], [0.326, 8.301, 8.746], [9.286, 7.962, 16.961], [5.387, 7.601, 8.354], [7.51, 8.94, 7.287], [5.123, 0.754, 12.454], [1.387, 5.45, 13.239], [2.685, 3.723, 8.089], [7.8, 0.941, 7.878], [10.403, 1.364, 10.754], [9.202, 10.196, 5.732], [5.9, 1.875, 11.597], [0.176, 9.542, 6.063], [1.202, 6.345, 14.582], [9.549, 5.746, 5.984], [3.362, 3.226, 11.371], [9.712, 2.682, 11.487], [5.148, 8.707, 6.092], [6.307, 1.23, 8.525], [0.181, 9.492, 7.678], [2.897, 8.404, 10.751], [3.989, 5.688, 13.01], [9.535, 8.247, 9.679], [4.526, 9.164, 13.909], [7.312, 5.228, 9.397], [5.132, 10.328, 6.348], [8.41, 4.513, 12.953], [1.743, 5.409, 6.148], [5.978, 4.854, 8.59], [2.774, 4.695, 10.968], [0.517, 6.892, 7.956], [3.287, 2.211, 10.086], [2.611, 5.755, 12.189], [0.481, 6.482, 6.382], [0.49, 7.967, 5.596], [2.345, 2.781, 5.663], [3.814, 0.568, 5.803], [9.21, 0.263, 10.374], [1.783, 8.594, 9.556], [7.276, 2.314, 12.357], [2.765, 4.144, 6.518], [6.256, 7.944, 7.023], [7.755, 4.086, 10.426], [7.013, 9.095, 10.13], [8.501, 5.274, 8.26], [2.679, 2.9, 12.779], [6.557, 0.323, 5.686], [7.849, 10.387, 6.616], [3.859, 10.311, 12.941], [3.066, 9.728, 11.668], [1.267, 0.123, 5.491], [0.789, 2.13, 9.596], [5.297, 0.058, 7.974], [2.272, 2.344, 8.834], [1.971, 1.234, 7.704], [5.749, 4.013, 7.2], [7.004, 6.656, 6.405], [8.618, 9.231, 10.638], [10.086, 2.136, 23.951], [8.223, 5.549, 18.119], [7.39, 3.838, 20.519], [0.93, 2.31, 20.272], [9.639, 9.135, 19.764], [3.688, 3.885, 24.378], [2.245, 7.384, 22.856], [4.836, 5.633, 23.944], [5.851, 2.243, 20.292], [6.412, 6.818, 13.217], [10.211, 4.09, 20.045], [10.084, 5.636, 23.96], [6.086, 5.634, 22.359], [6.128, 0.383, 24.325], [8.645, 3.562, 18.866], [2.114, 3.841, 20.768], [8.936, 7.387, 24.386], [9.339, 2.567, 14.58], [8.939, 0.392, 24.386], [0.942, 10.092, 18.124], [8.937, 3.884, 24.381], [4.834, 9.131, 23.95], [8.492, 7.465, 19.087], [0.835, 9.129, 22.374], [6.403, 1.991, 15.014], [5.767, 5.675, 20.336], [10.405, 6.632, 18.888], [0.879, 3.887, 24.324], [1.858, 7.383, 20.701], [4.611, 7.229, 20.516], [7.547, 3.396, 16.732], [3.363, 9.132, 22.562], [7.537, 6.947, 20.68], [5.896, 6.586, 18.466], [9.676, 5.965, 16.601], [8.615, 2.137, 22.562], [0.879, 0.386, 24.324], [7.501, 7.386, 22.852], [7.183, 1.994, 18.705], [3.687, 7.384, 24.376], [10.086, 9.135, 23.961], [1.156, 5.572, 20.091], [8.614, 9.138, 22.575], [3.36, 5.634, 22.561], [3.048, 0.395, 17.817], [0.842, 2.135, 22.368], [4.871, 3.929, 20.054], [7.183, 0.589, 20.802], [0.834, 5.639, 22.372], [3.366, 2.133, 22.567], [6.128, 3.891, 24.324], [5.131, 8.428, 19.047], [3.688, 0.382, 24.38], [1.248, 9.159, 20.054], [4.899, 8.653, 17.035], [4.771, 1.152, 18.859], [2.158, 2.967, 15.574], [7.502, 0.387, 22.858], [1.104, 5.441, 15.947], [8.613, 5.637, 22.571], [6.127, 7.38, 24.32], [8.334, 0.175, 19.293], [7.499, 3.887, 22.852], [5.881, 1.998, 17.055], [4.834, 2.134, 23.957], [8.169, 5.432, 15.386], [6.088, 2.14, 22.374], [2.191, 5.021, 18.366], [0.878, 7.386, 24.334], [6.089, 9.13, 22.367], [2.25, 3.884, 22.852], [2.251, 0.383, 22.853], [8.749, 0.217, 17.226], [8.486, 6.79, 13.193], [1.574, 3.748, 17.174], [4.882, 6.604, 15.353], [1.8, 0.476, 20.685], [3.83, 8.444, 15.509], [5.82, 4.437, 14.389], [9.66, 1.737, 19.449], [4.24, 1.058, 16.322], [1.895, 2.167, 18.312], [3.226, 9.304, 19.105], [10.184, 9.723, 16.719], [7.1, 9.059, 18.872], [0.145, -0.049, 15.164], [0.928, 1.623, 13.782], [4.858, 3.614, 16.879], [2.959, 0.686, 13.924], [8.724, 8.606, 12.099], [7.759, 3.372, 14.756], [2.392, 7.389, 14.745], [6.19, 5.347, 16.711], [2.563, 9.508, 16.306], [4.133, 2.568, 14.573], [10.194, 3.906, 17.338]]}, "run_times": ["melt and quench of 2 cells with the learned potential PET-MAD, 64 runs (168 atoms): 2,430 to 6,181 s each on 4 vCPUs (AMD EPYC, Intel Xeon).", "r²SCAN relaxation, 128 runs (168 atoms): 105 to 1,023 s each on 16 vCPUs (AMD EPYC, Intel Xeon).", "HSE06 single point, 4 runs (168 atoms): 433 to 1,474 s each on 16 vCPUs (AMD EPYC, Intel Xeon)."]}